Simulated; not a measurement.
{"formula": "RbNaTeF6", "space_group": "P312", "property": "relaxed structure and formation energy", "method": {"name": "r²SCAN", "program": "dft", "known_error": "On oxides and halides in our tests, it missed measured formation enthalpies by 0.07 eV per atom and volumes by 1% on average. Its competing phases and elements may have used any of our builds. Put on one zero, their energies agreed within 0.13 meV per atom in nine of ten, but about one magnetic run in fifty ended in another state."}, "notes": ["A learned potential took the relaxation's first steps, and DFT finished it. No distortion of lower symmetry was looked for, except any that an order of spins or orbitals brings, so the crystal may be unstable against one.", "The values with spin–orbit coupling rest on a further run, with no atom moved. All the others leave it out.", "The hull is built from a list of measured and predicted phases of these elements, in the same method. Most of those were relaxed by a learned potential and then loosely by DFT, which in a few left the potential's cell as it was.", "The formation energy is relative to bcc Rb, bcc Na, trigonal Te and F₂ molecules.", "Our list of phases has no other structure of this formula, so none was compared.", "The gap of a halide in r²SCAN is typically 25 to 35% too narrow, by our tests.", "With spin–orbit coupling a gap in r²SCAN is usually too narrow, so it needn't be nearer the real one than the gap without."], "values": {"formation_energy_eV_per_atom": -2.561, "energy_above_hull_meV_per_atom": 99, "cohesive_energy_eV_per_atom": 3.6, "band_gap_eV": 4.41, "gap_is_direct": false, "least_direct_gap_eV": 4.52, "density_g_per_cm3": 3.27, "volume_Å3_per_atom": 19.74, "magnetic_order": "none", "formation_energy_with_spin_orbit_eV_per_atom": -2.551, "band_gap_with_spin_orbit_eV": 4.27, "least_direct_gap_with_spin_orbit_eV": 4.37, "dimensions_of_bonding": 3, "is_polar": false, "nearest_neighbours_Å": {"Te–F": 2.08, "Na–F": 2.31, "Rb–F": 2.84}, "neighbours": {"Rb": "6 F at 2.84 Å [RbF₆ octahedron, angles 85 to 99°]", "Na": "6 F at 2.31 Å [NaF₆ octahedron, angles 73 to 97°]", "Te": "6 F at 2.08 Å [TeF₆ octahedron, angles 82 to 94°]", "F": "1 Te at 2.08 Å, 1 Na at 2.31 Å and 1 Rb at 2.84 Å"}, "lowest_mixture_of_other_formulas": [{"formula": "RbTeF5", "space_group": "Pnma", "share_of_atoms": 0.778, "formation_energy_eV_per_atom": -2.576, "structure_is_from": "the Materials Project"}, {"formula": "NaF", "space_group": "Fm-3m", "share_of_atoms": 0.222, "formation_energy_eV_per_atom": -2.951, "structure_is_from": "the Materials Project"}], "energy_above_that_mixture_meV_per_atom": 99}, "structure": {"cell": {"a": 5.921, "c": 5.852}, "sites": [["Rb", "1a", 0, 0, 0], ["Na", "1d", "1/3", "2/3", 0.5], ["Te", "1f", "2/3", "1/3", 0.5], ["F", "6l", 0.3882, 0.0277, 0.6973]], "relaxed_in": "r²SCAN", "before_relaxation": {"source": "a calculated one from the Alexandria database", "space_group": "P312", "cell": {"a": 6.032, "c": 5.835}, "sites": [["Rb", "1a", 0, 0, 0], ["Na", "1d", "1/3", "2/3", 0.5], ["Te", "1f", "2/3", "1/3", 0.5], ["F", "6l", 0.391, 0.0314, 0.6994]]}}, "notes_on_the_results": {"notes": ["Through its 6 F, Na shares edges with 3 Te. Through its 6 F, Te shares edges with 3 Na. That count leaves out Rb.", "No moments survive from a start with parallel spins.", "The band gap is indirect, from a point near k = (0.66, −0.33, 0.25) to A. The least direct gap lies at A. Here k is in the reciprocal axes of the conventional cell."]}, "run_times": {"relaxation_and_ground_state": ["The learned potential PET-MAD, first guess at the structure, which DFT may not use (9 atoms): 10 s on 4 vCPUs (Intel Xeon).", "r²SCAN single point, 3 runs (9 atoms): from 5 s (4×4×4 k-mesh) to 15 s (7×7×7 k-mesh) on 4 vCPUs, summing to 34 s.", "r²SCAN relaxation (9 atoms, 4×4×4 k-mesh, 6 steps): 7 s on 4 vCPUs (AMD EPYC).", "r²SCAN single point with band energies, 3 runs (9 atoms, 4×4×4 k-mesh): from 5 s (bands at 22 k-points) to 19 s (bands at 64 k-points) on 4 vCPUs, summing to 35 s.", "r²SCAN+SOC single point with band energies (9 atoms, 4×4×4 k-mesh, bands at 11 k-points): 17 s on 4 vCPUs (AMD EPYC).", "r²SCAN+SOC single point with band energies (9 atoms, 4×4×4 k-mesh, with a search for the band edges over many further k-points): 13 s on 16 vCPUs (AMD EPYC).", "Together these used 10 vCPU-minutes."]}}